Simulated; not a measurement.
{"series": "Films of Al3Ti (D022) with diffuse faces", "what_changes": "the face and the current's direction", "about": "These values are gathered from the members' own records, and the series may have further members that aren't given here. A pair of members is compared in the methods that have both. The methods disagree on it if two put it in opposite orders, each by more than any stated margin, and it's otherwise too close to tell if one is within that margin. Signs are counted likewise. A percentage is null where the mean size is within the margin. Agreement between methods doesn't show that they're right.", "quantities": [{"quantity": "the resistivity at 10 nm and 295 K, in µΩ cm", "methods_and_checks": ["Plane-wave PAW DFT, on perfect crystals, each at its functional's own 0 K lattice. Each film or square line is a flawless single crystal at 295 K, with the bulk's bands, and with walls that are assumed to scatter every electron diffusely. Grain boundaries, liners, surface states and confinement are left out, so the narrowest widths only show that model's limit. It's solved in the relaxation-time approximation, in which each state takes the transport time of the nearest patch of the Fermi surface in the bulk's full Boltzmann solution for scattering by phonons. A mean is over 192 evenly spread orientations, as for long grains in series. This model passed its lab check on elemental metals' films. With diffuse faces the main method differed from 16 measured rises in resistivity of thin single-crystal films, of 6 elemental metals and nearly all from one laboratory, by 39% on average (12 too low), where our limit for passing is 50%, and gave about half of the one magnet's. It differed from 12 less certain values by a factor of 1.5 on average. An earlier study of this model missed a stricter limit on more films. Lines are unchecked. No compound has a firm check. The indices count a conventional cell whose a, b and c are 3.82, 3.82 and 8.56 Å."], "members": [{"member": "(001), with the current along [100]", "r²SCAN": 14.8, "PBEsol": 15.3, "RPBE": 16.4}, {"member": "(001), with the current at right angles to [100]", "r²SCAN": 14.8, "PBEsol": 15.3, "RPBE": 16.4}, {"member": "(100), with the current along [010]", "r²SCAN": 19.3, "PBEsol": 19.9, "RPBE": 21.2}, {"member": "(100), with the current at right angles to [010]", "r²SCAN": 17.3, "PBEsol": 17.6, "RPBE": 18.8}, {"member": "(110), with the current along [1-11]", "r²SCAN": 14.9, "PBEsol": 15.2, "RPBE": 16.4}, {"member": "(110), with the current at right angles to [1-11]", "r²SCAN": 13.2, "PBEsol": 13.5, "RPBE": 14.7}, {"member": "(101), with the current along [010]", "r²SCAN": 18.6, "PBEsol": 19.2, "RPBE": 20.4}, {"member": "(101), with the current at right angles to [010]", "r²SCAN": 17.3, "PBEsol": 17.6, "RPBE": 18.9}, {"member": "(111), with the current along [1-10]", "r²SCAN": 12.5, "PBEsol": 12.8, "RPBE": 13.9}, {"member": "(111), with the current at right angles to [1-10]", "r²SCAN": 17.2, "PBEsol": 17.5, "RPBE": 18.8}], "agreement": {"margin": 0.2, "all methods": {"on_each_member's_sign": {"agree": 10, "disagree": 0}, "on_each_pair's_order": {"agree": 39, "disagree": 0, "too_close_to_tell": 6}}, "PBEsol against r²SCAN": {"on_each_member's_sign": {"agree": 10, "disagree": 0}, "on_each_pair's_order": {"agree": 39, "disagree": 0, "too_close_to_tell": 6}, "mean_difference": 0.4, "mean_absolute_difference_as_percent_of_the_mean_size": 2.5, "mean_absolute_difference_in_changes_between_members_as_percent_of_their_mean_size": 5.3}, "RPBE against r²SCAN": {"on_each_member's_sign": {"agree": 10, "disagree": 0}, "on_each_pair's_order": {"agree": 39, "disagree": 0, "too_close_to_tell": 6}, "mean_difference": 1.6, "mean_absolute_difference_as_percent_of_the_mean_size": 10.0, "mean_absolute_difference_in_changes_between_members_as_percent_of_their_mean_size": 6.1}}}]}